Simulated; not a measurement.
{"formula": "MgSnAsP", "space_group": "I2_12_12_1", "property": "point defect", "of": {"defect": "interstitial H"}, "method": {"name": "r²SCAN+rVV10 supercell at one k-point, searched from several starting structures in PBEsol, corrected for its size, and set against HSE06's band edges", "program": "VASP 6.6.1, with our DFT code for the band edges and the permittivity, and pydefect 0.10.1 for the correction", "known_error": "Hydrogen's levels were 0.07 eV from measured ones on average in eight semiconductors; formation energies were 0.5 eV off for Schottky and Frenkel pairs, nearly all in halides, and a like calculation of neutral oxygen vacancies was 0.8 eV off."}, "notes": ["Charges from +1 to −1 were calculated, in a supercell of 48 atoms whose images lie 11.1 Å apart. There, at one mean-value k-point, away from Γ, VASP relaxed eleven defect structures with PBEsol, and then, with r²SCAN+rVV10, the best at each charge that the defect held. A relaxation stops, often at its first step in the second functional, once it is predicted to gain under 4 meV more in the first or 8 meV in the second, and that gain is counted. One that runs out of steps may have up to 50 meV left. The size correction (after Kumagai and Oba) uses a static permittivity of 10.9 to 11.8 by axis.", "H₂ is taken as no richer than at 1000 K and 1 bar, and all else is at 0 K.", "Only its likeliest places were calculated, so a lower one may have been missed. Only the nearest neighbours are listed, so longer bonds may be left out.", "The remaining notes are on the crystal's structure and ground state.", "The gap in r²SCAN+rVV10 is typically 20 to 30% too narrow, by our tests."], "values": {"host_band_gap_eV": 1.71, "stable_charges": [1, -1], "transition_levels": [{"charges": "+1/-1", "above_valence_band_eV": 1.24, "below_conduction_band_eV": 0.47}], "formation_energy_with_fermi_level_at_valence_band_top_eV": {"+1": 0.47, "-1": 2.95}, "formation_energy_with_fermi_level_in_mid_gap_eV": 1.32, "growth_for_these_energies": {"favours_the_defect": "most", "chemical_potentials_from_elements_at_0_K_eV": {"H": -0.71}, "in_equilibrium_with": ["H₂ gas at 1000 K and 1 bar"]}}, "structure": {"cell": {"a": 5.934, "b": 6.011, "c": 11.674}, "sites": [["Mg", "4c", 0, 0.25, 0.1169], ["Sn", "4c", 0, 0.25, 0.6235], ["As", "4a", 0.7562, 0, 0.25], ["P", "4b", 0.25, 0.9916, 0]], "relaxed_in": "r²SCAN+rVV10", "starting_structure": "a calculated one from the Open Quantum Materials Database"}, "ground_state": {"method": "r²SCAN+rVV10", "program": "our DFT code", "energy_above_hull_meV_per_atom": 3, "magnetic_order": "none"}, "notes_on_the_results": {"notes": ["Aligned by the mean electrostatic potential, HSE06's valence-band top lies 0.22 eV below r²SCAN+rVV10's, and its conduction-band bottom 0.11 eV above r²SCAN+rVV10's, whose gap is 1.38 eV with the supercell's settings. These values leave out spin–orbit coupling, which narrows the ground state's gap by 0.04 eV. Unless it is said below, a deep level stays put while those edges move, so its depth changes by that edge's shift.", "The level (+1/−1) takes more than one electron at once (negative U), and there the charge 0 lies 0.46 eV higher by a hydrogen-like estimate.", "At a charge of +1, it has 1 P at 1.40 Å. At a charge of −1, it has 1 Sn at 2.07 Å and 2 Mg at 2.12 Å."]}, "run_times": {"this_property": ["Our DFT code, r²SCAN single point, 2 runs (8 atoms): 4 s (48 k-points) and 14 s (200 k-points) on 4 vCPUs.", "Our DFT code, r²SCAN single point with band energies, 3 runs (8 atoms): from 5 s (5×5×5 k-mesh, bands at 4 k-points) to 22 s (48 k-points, bands at 76 k-points) on 4 vCPUs, summing to 41 s.", "Our DFT code, HSE06 single point with band energies (8 atoms, 75 k-points, bands at 3 k-points): 69 s on 16 vCPUs (AMD EPYC).", "Our DFT code, r²SCAN DFPT Γ-point phonons, permittivity and Born charges with their ground state (8 atoms, 135 k-points, 540-point k-mesh for the density and further k-points of its own for the field's response): 82 s on 16 vCPUs (AMD EPYC).", "pydefect, finite-size charge corrections, 14 runs: 2 to 3 s each on 4 vCPUs, summing to 35 s.", "Its runs, timed or not, include those on the perfect crystal, and any on an element, but not those behind its hull of competing phases."]}}